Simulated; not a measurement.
{"fragment": "CH3C(CH)N", "formula": "C3H4N", "face": "Mo₃Si(110)", "about": "Part of a network of reactions for the thermal atomic layer deposition of Mo3Si on itself. The slab was cut from the crystal at rev-vdW-DF2's lattice (a = 4.891 Å), and is 6.7 Å thick, with its lowest 44% of atoms held and Si outermost. In rev-vdW-DF2 it had the lowest surface energy of 15 endings of 5 low-index faces that aren't polar, each in its smallest cell, at chemical potentials midway between those of the film's equilibria with its two neighbouring solids. In rev-vdW-DF2's tests of this slab with Cl, CO and an adatom, a finer k-mesh than the energies' moved an energy of adsorption by up to 0.008 eV (0.5%), a wider cell (where the site was the same) by 0.005 eV (0.3%), and more held layers by 0.05 eV (3.1%), where the percentages are of those energies' mean size.", "method": "Plane-wave PAW DFT. rev-vdW-DF2 made the structures and vibrations, from starts that learned potentials proposed, and r²SCAN+rVV10, optB88-vdW and RPBE are single points on those structures. optB88-vdW is close kin to rev-vdW-DF2, so their agreement shows little, and RPBE has no dispersion, so it binds large fragments too weakly. A star marks what is adsorbed. Each fragment is alone in its cell on a clean face, where a film that grows is crowded and rough. Energies are electronic, with no zero-point energy unless they say so. The slab is Mo48Si24, with its lowest 32 atoms held, in a cell of 1.35 nm² by 22.5 Å, with a dipole correction. Its k-mesh is 2×2 shifted for structures and 3×3 shifted for energies, which are extrapolated from a Gaussian smearing of 0.2 eV. Each energy had a search for lower electronic states. rev-vdW-DF2's also tested for a magnet, and the other methods have spin only where it found one. Free molecules and solids were relaxed in rev-vdW-DF2 too, in cells and meshes of their own, and each method has one cutoff for them and the slab. Atoms count as bonded within 1.22 times the sum of their covalent radii plus 0.1 Å, and hollows of different stacking aren't told apart. Wavenumbers are with the slab held still, so by the reduced mass the stretch of a bond to one of its atoms is too low, by up to about half where that atom is much the lighter.", "search": "The learned potential PET-MAD relaxed 56 starts, which were made by docking it at random sites. It then tried 32 changes to the lowest. Another learned potential relaxed 96 more starts. DFT relaxed 2 of the proposed structures.", "known_errors": ["Against 9 binding energies of H, O and small molecules on Ru, Rh and Ir, derived from measurements, the mean absolute error was 0.33 eV (29% of the mean size) in rev-vdW-DF2, 0.49 (43%) in r²SCAN+rVV10, 0.33 (29%) in optB88-vdW and 0.29 (25%) in RPBE. In rev-vdW-DF2, all of them were too strong. RPBE's error is mostly that of NH₃ and two alkanes, which it binds too weakly or not at all. In rev-vdW-DF2, 7 differences between them of over 0.2 eV (0.61 on average) were 25% off, and 100% had the right sign. So rev-vdW-DF2 missed our pass mark (0.2 eV and 25%, with differences under 50% off and 85% right in sign). Trends between faces are barely tested. No measured case had a halogen, a precursor or a large ligand, or was on Mo or a compound.", "A random 75 early fragments were searched again, about three times as hard and from another seed. In rev-vdW-DF2 that found a state over 0.1 eV lower (3% of a mean formation energy) in 6 of them, by at most 0.8 eV. The larger ones among them had had about 50 to 65 starts on PET-MAD, where later ones have 112."], "first_starts_that_became_something_else_on_PET-MAD": {"cyclo[C(CH3)CHN]*": 5}, "formation_energy_eV": {"reaction": "3 CH4(g) + NH3(g) → CH3C(CH)N* + 5.5 H2(g)", "rev-vdW-DF2": 2.29, "r²SCAN+rVV10": 2.75, "optB88-vdW": 2.26, "RPBE": 3.69, "range": "1.43 eV, 52% of their mean size (0.49 eV without RPBE)", "signs": "agree"}, "in_rev-vdW-DF2": {"bonded": "C to 1 Mo and 1 Si; C to 1 Mo; N to 2 Mo and 1 Si", "bonds_to_the_slab_Å": {"C1–Si(s)": [1.86], "C1–Mo(s)": [2.39], "C3–Mo(s)": [2.38], "N8–Si(s)": [1.8], "N8–Mo(s)": [2.08, 2.41]}, "own_bonds_Å": {"C1–H2": 1.09, "C1–C3": 1.4, "C3–C4": 1.5, "C4–H5": 1.1, "C4–H6": 1.1, "C4–H7": 1.1, "C3–N8": 1.39}, "bader_charge_e": -1.9, "bader_charges_e": {"C1": -0.83, "H2": 0.05, "C3": 0.31, "C4": 0.04, "H5": 0.02, "H6": 0.03, "H7": 0.02, "N8": -1.52}, "work_function_eV": {"clean": 4.7, "with_it": 4.31}, "d_band_centre_of_the_bonded_atoms_when_clean_eV": -0.28, "largest_move_of_a_slab_atom_Å": 0.17, "wavenumbers_cm-1": "118 175 197 252 288 329 425 505 586 684 787 907 986 1004 1090 1253 1351 1372 1419 1433 2934 2992 3036 3055", "poses_and_their_eV_above_it_on_the_structures_mesh": [["C to 1 Mo and 1 Si; C to 1 Mo; N to 2 Mo and 1 Si", 0.0], ["C to 1 Mo and 1 Si; C to 1 Mo; N to 2 Mo and 1 Si", 0.32]], "structure_Å": "C1 0.00 0.00 1.42; H2 0.29 0.88 2.00; C3 -1.22 -0.62 1.72; C4 -2.10 -0.26 2.88; H5 -1.91 0.77 3.22; H6 -1.89 -0.95 3.72; H7 -3.16 -0.36 2.62; N8 -1.58 -1.70 0.92; Mo(s) -1.40 0.23 -0.50; Si(s) 1.10 -0.63 0.05; Mo(s) -0.62 -2.79 -0.57; Si(s) -3.11 -1.97 0.00"}, "run_times": ["a search for a fragment's poses with the learned potential PET-MAD (80 atoms): 228 s on 16 vCPUs (AMD EPYC).", "relaxations with a learned potential, and not DFT (80 atoms): 9 s on one shared H100.", "rev-vdW-DF2 relaxation of a slab, 3 runs (72 to 80 atoms): 31 to 98 s each on 16 vCPUs (AMD EPYC, Intel Xeon).", "rev-vdW-DF2 single point on a slab, with a search for lower electronic states, 3 runs (72 to 80 atoms): 19 to 398 s each on 16 vCPUs (AMD EPYC, Intel Xeon).", "r²SCAN+rVV10 single point on a slab, with a search for lower electronic states, 2 runs (72 to 80 atoms): 95 to 133 s each on 16 vCPUs (AMD EPYC).", "optB88-vdW single point on a slab, with a search for lower electronic states, 2 runs (72 to 80 atoms): 30 to 80 s each on 16 vCPUs (AMD EPYC, Intel Xeon).", "RPBE single point on a slab, with a search for lower electronic states, 2 runs (72 to 80 atoms): 39 to 46 s each on 16 vCPUs (AMD EPYC).", "rev-vdW-DF2 force constants of an adsorbate by finite differences in the DFT code, 2 runs (80 atoms): 410 to 412 s each on 16 vCPUs (AMD EPYC)."]}